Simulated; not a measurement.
{"formula": "Y3ZnAl3Ge2", "space_group": "P-62m", "property": "plasma frequency and Fermi velocity", "method": {"name": "r²SCAN", "program": "The DFT code and BoltzTraP2 26.3.1", "known_error": "In our tests on 28 metals, its plasma frequencies missed the measured ones by 13% in the median and were mostly too high, most of all in the magnets Fe and FeSn, at 1.7 and 2.6 times the measured."}, "notes": ["BoltzTraP2 interpolated the bands from 126 irreducible k-points. The sums over the Fermi surface are at 300 K, without spin–orbit coupling. The plasma frequency is Drude's, unscreened. All electrons are taken to have one mean free path λ, which isn't calculated. Correlations that make electrons heavier are left out."], "structure": {"cell": {"a": 7.063, "c": 4.161}, "sites": [["Y", "3f", 0.4013, 0, 0], ["Zn", "1a", 0, 0, 0], ["Al", "3g", 0.762, 0, 0.5], ["Ge", "2d", "1/3", "2/3", 0.5]], "relaxed_in": "r²SCAN", "starting_structure": "a calculated one from the Alexandria database"}, "values": {"plasma_frequency_eV": 2.83, "rms_fermi_velocity_1e5_m_per_s": 4.17, "resistivity_times_mean_free_path_1e-16_ohm_m2": 28.1, "lowest_plasma_frequency_eV": 2.63, "highest_plasma_frequency_eV": 2.92, "resistivity_times_mean_free_path_along_best_axis_1e-16_ohm_m2": 27.3, "resistivity_times_mean_free_path_along_worst_axis_1e-16_ohm_m2": 29.8}, "ground_state": {"method": "r²SCAN", "program": "dft", "energy_above_hull_meV_per_atom": 7, "magnetic_order": "none"}, "notes_on_the_results": {"notes": ["The plasma frequency is 2.92 eV in the ab plane and 2.63 along c, with a root mean square of 2.83. On their own k-mesh, these sums have 0.35 states per eV and atom at the Fermi level.", "The resistivity times λ is 27.3 × 10⁻¹⁶ Ω m² in the ab plane and 29.8 along c, with a harmonic mean of 28.1."]}, "run_times": {"this_property": ["r²SCAN single point with band energies (9 atoms, 360 k-points, bands at 48 k-points): 21 s on 4 vCPUs (AMD EPYC).", "r²SCAN single point with band energies, 2 runs (9 atoms, 360 k-points): 11 s (bands at 126 k-points) and 13 s (bands at 320 k-points) on 16 vCPUs (AMD EPYC).", "BoltzTraP2, band interpolation and Boltzmann transport, 2 runs (9 atoms, 4 bands): 5 s (48 irreducible k-points) and 6 s (126 irreducible k-points) on 4 vCPUs (AMD EPYC).", "Together these used 8.5 vCPU-minutes."]}}